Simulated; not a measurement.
{"series": "Knocking atoms off bare TiN(100), then modified (added O: 6 in the cell, or 8.4 per nm²), along the normal", "what_changes": "the kicked atoms", "about": "These values are gathered from the members' own records, and the series may have further members that aren't given here. A pair of members is compared in the methods that have both. The methods disagree on it if two put it in opposite orders, each by more than any stated margin, and it's otherwise too close to tell if one is within that margin. Signs are counted likewise. A percentage is null where the mean size is within the margin. Agreement between methods doesn't show that they're right.", "quantities": [{"quantity": "the least kick that takes it off, in eV", "methods_and_checks": ["Molecular dynamics in r²SCAN in VASP, on few k-points, with each threshold found to within 3%. Where surfaces are compared, each has one site, chosen for its few bonds to the host, and beside a foreign atom if any is. It needn't be the easiest site. A group's atoms all get the same velocity, and the threshold for a recoil of just one of them could be quite different. A sample was searched again in other functionals. Three thresholds in r²SCAN were checked against electron-beam damage. A threshold's largest part is the energy to free an atom, which was checked by 24 elements' cohesive energies, without zero-point or spin–orbit terms. In r²SCAN those are a mean of 0.36 eV (6%) off, and the differences between elements 0.51 eV (25%), of which 94% have the right sign. The three thresholds meet the marks that were set beforehand, and those differences miss theirs, of 20%. Neither check has a surface of this sort, so it's unchecked."], "members": [{"member": "N from atom 58, with 3 bonds to Ti", "r²SCAN": 9.86}, {"member": "O from atom 65, with 2 bonds to Ti", "r²SCAN": 10.5}, {"member": "Ti from atom 51, with 5 bonds to N and O", "r²SCAN": 19.1}, {"member": "TiO from atom 51, with 5 bonds to N, O and Ti", "r²SCAN": 15.9}, {"member": "TiO from atom 52, with 6 bonds to N and Ti", "note": "It probably has to squeeze past another atom. After a weaker kick it comes back while moving fast sideways, and might then bounce off.", "r²SCAN": 13.4}, {"member": "TiO₄ from atom 51, with 5 bonds to N and Ti", "r²SCAN": 28.9}]}, {"quantity": "the frozen removal energy, in eV", "methods_and_checks": ["In VASP, on few k-points. The energy to take the kicked atoms far away with every atom frozen, theirs and the slab's, as single points on the r²SCAN structure. The slab and the free atoms are each neutral, and each the lowest that a few starting spins led to. The other methods start from r²SCAN's electronic states, and only rVV10 has long-range dispersion. Nothing relaxes, so it's more than a desorption energy. It can't be measured."], "members": [{"member": "N from atom 58, with 3 bonds to Ti", "r²SCAN": 7.43, "r²SCAN+rVV10": 7.58, "PBEsol": 7.98, "RPBE": 6.97}, {"member": "O from atom 65, with 2 bonds to Ti", "r²SCAN": 8.74, "r²SCAN+rVV10": 8.81, "PBEsol": 9.04, "RPBE": 8.14}, {"member": "Ti from atom 51, with 5 bonds to N and O", "r²SCAN": 18.31, "r²SCAN+rVV10": 18.56, "PBEsol": 18.89, "RPBE": 16.86}, {"member": "TiO from atom 51, with 5 bonds to N, O and Ti", "r²SCAN": 15.69, "r²SCAN+rVV10": 16.01, "PBEsol": 15.61, "RPBE": 13.56}, {"member": "TiO from atom 52, with 6 bonds to N and Ti", "r²SCAN": 10.22, "r²SCAN+rVV10": 10.62, "PBEsol": 10.57, "RPBE": 8.56}, {"member": "TiO₄ from atom 51, with 5 bonds to N and Ti", "r²SCAN": 22.12, "r²SCAN+rVV10": 22.55, "PBEsol": 22.3, "RPBE": 19.7}], "agreement": {"margin": 0.1, "all methods": {"on_each_member's_sign": {"agree": 6, "disagree": 0}, "on_each_pair's_order": {"agree": 15, "disagree": 0}}, "r²SCAN+rVV10 against r²SCAN": {"on_each_member's_sign": {"agree": 6, "disagree": 0}, "on_each_pair's_order": {"agree": 15, "disagree": 0}, "mean_difference": 0.27, "mean_absolute_difference_as_percent_of_the_mean_size": 2.0, "mean_absolute_difference_in_changes_between_members_as_percent_of_their_mean_size": 2.4}, "PBEsol against r²SCAN": {"on_each_member's_sign": {"agree": 6, "disagree": 0}, "on_each_pair's_order": {"agree": 15, "disagree": 0}, "mean_difference": 0.313, "mean_absolute_difference_as_percent_of_the_mean_size": 2.5, "mean_absolute_difference_in_changes_between_members_as_percent_of_their_mean_size": 4.1}, "RPBE against r²SCAN": {"on_each_member's_sign": {"agree": 6, "disagree": 0}, "on_each_pair's_order": {"agree": 15, "disagree": 0}, "mean_difference": -1.45, "mean_absolute_difference_as_percent_of_the_mean_size": 10.6, "mean_absolute_difference_in_changes_between_members_as_percent_of_their_mean_size": 13.6}}}]}